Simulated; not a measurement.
{"formula": "TaTe4I", "space_group": "P-1", "property": "Bader charges", "method": {"name": "r²SCAN+rVV10, with Bader's analysis of the density", "program": "our DFT code", "known_error": "In our tests on over 100 crystals, our DFT code's and VASP's mean charges of an element differed by 0.01 e in the median, and by about 0.3 e at most, in perchlorates, where our DFT code's match a calculation with all the electrons."}, "notes": ["Sites are numbered by element in the order of the structure's list, and are given only where an element's atoms differ by 0.05 e or more.", "A Bader charge is not an oxidation state: in a salt it's usually smaller, and in an alloy it also counts how the atoms share the space.", "Our own script averages the atoms' charges, and gives any maximum of the density on a bond between two like atoms of a non-metal or metalloid to those atoms.", "The values leave out spin–orbit coupling."], "caution": "The crystal's structure or ground state is in some doubt; see the notes after the results.", "values": {"mean_charges_e": {"Ta": 1.34, "Te": -0.23, "I": -0.41}, "charges_of_unlike_sites_e": {"Te1": -0.31, "Te2": -0.16, "Te3": -0.17, "Te4": -0.3}, "mean_basin_volumes_Å3": {"Ta": 14.7, "Te": 34.9, "I": 41.7}}, "structure": {"cell": {"a": 6.729, "b": 7.918, "c": 8.568, "alpha": 112.53, "beta": 102.53, "gamma": 101.03}, "sites": [["Ta", "2i", 0.2495, 0.0013, 0.4989], ["Te", "2i", 0.0315, 0.8773, 0.7069], ["Te", "2i", 0.1198, 0.3288, 0.6704], ["Te", "2i", 0.3836, 0.8568, 0.1916], ["Te", "2i", 0.4614, 0.7483, 0.5751], ["I", "2i", 0.2489, 0.4004, 0.0728]], "relaxed_in": "r²SCAN+rVV10", "starting_structure": "a calculated one from the Materials Project"}, "ground_state": {"method": "r²SCAN+rVV10", "program": "our DFT code", "energy_above_hull_meV_per_atom": 0, "magnetic_order": "none"}, "notes_on_the_results": {"notes": ["The remaining notes are on the crystal's structure and ground state.", "In r²SCAN+rVV10, a gap as narrow as this crystal's is often half the real one, or less."]}, "run_times": {"this_property": ["Our DFT code, r²SCAN+rVV10 single point with Bader charges (12 atoms, 120 k-points): 23 s on 16 vCPUs (AMD EPYC)."]}}